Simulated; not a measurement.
{"formula": "ZnSe2O5", "space_group": "Pbcn", "property": "Seebeck coefficient against doping and temperature", "of": {"carriers": "holes"}, "method": {"name": "Boltzmann equation at a constant relaxation time, on r²SCAN's bands with spin–orbit coupling", "program": "The DFT code and BoltzTraP2 26.3.1", "known_error": "In our only tests with gaps over 1 eV in r²SCAN, on three oxides and TiCoSb, whose gaps reach 2.2 eV, it fell short of all 14 measured coefficients, typically by a third. Our checks add no k-points between the lines that a note describes, so a value can occasionally be off by several times what they show, above all where many bands cross near an edge, as in a supercell."}, "notes": ["Each mass is that of one parabolic band with as many holes and the same conductivity or Seebeck coefficient.", "The values without an axis are for grains of all orientations side by side.", "While one sign of carrier conducts, the coefficient depends on how the relaxation time changes with energy, and not on its length. The second set of values has scattering in proportion to the density of states, which in doped crystals missed measurements by more, nearly always falling short, and sometimes had the wrong sign.", "The highest power factor is sought among the dopings of 10¹⁷ to 10²¹ per cm³ that give the coefficient the carriers' own sign, and leave the Fermi level within 0.5 eV of the gap.", "Doping only moves the Fermi level in the static crystal's bands, which is crude at 10²¹ per cm³. Phonon drag and polarons are left out, and whether the crystal can be so doped or so heated isn't calculated.", "The remaining notes are on the crystal's structure and ground state.", "The gap in r²SCAN is typically 20 to 30% too narrow, by our tests."], "values": {"net_doping_per_cm3": [1e+18, 1e+19, 1e+20, 1e+21], "seebeck_coefficient_microvolt_per_K": {"300 K": [564, 367, 181, 51], "600 K": [654, 456, 261, 91], "900 K": [704, 505, 309, 126]}, "seebeck_coefficient_with_scattering_by_density_of_states_microvolt_per_K": {"300 K": [512, 316, 134, 20], "600 K": [599, 401, 208, 41], "900 K": [647, 449, 252, 69]}, "seebeck_coefficient_by_axis_microvolt_per_K": {"a": {"300 K": [563, 366, 184, 72], "600 K": [676, 478, 286, 128], "900 K": [745, 547, 352, 177]}, "b": {"300 K": [572, 374, 188, 49], "600 K": [656, 458, 262, 82], "900 K": [698, 499, 302, 112]}, "c": {"300 K": [562, 365, 178, 47], "600 K": [649, 451, 257, 85], "900 K": [696, 498, 301, 116]}}, "conductivity_over_relaxation_time_1e18_per_ohm_m_s": {"300 K": [0.021, 0.2, 2.0, 16], "600 K": [0.018, 0.18, 1.8, 14], "900 K": [0.015, 0.15, 1.5, 12]}, "conductivity_over_relaxation_time_by_axis_1e18_per_ohm_m_s": {"a": {"300 K": [0.0072, 0.072, 0.69, 6.8], "600 K": [0.0069, 0.069, 0.68, 6.7], "900 K": [0.0066, 0.066, 0.66, 6.4]}, "b": {"300 K": [0.012, 0.12, 1.2, 11], "600 K": [0.011, 0.11, 1.1, 8.9], "900 K": [0.0093, 0.092, 0.9, 7.1]}, "c": {"300 K": [0.042, 0.42, 4.1, 31], "600 K": [0.036, 0.36, 3.5, 27], "900 K": [0.029, 0.29, 2.8, 22]}}, "fermi_level_below_the_valence_band_top_eV": {"300 K": [-0.1, -0.04, 0.03, 0.18], "600 K": [-0.27, -0.15, -0.02, 0.16], "900 K": [-0.46, -0.28, -0.1, 0.13]}, "conductivity_mass_in_electron_masses": {"300 K": [1.4, 1.4, 1.4, 1.7], "600 K": [1.6, 1.6, 1.6, 2.0], "900 K": [1.9, 1.9, 1.9, 2.4]}, "seebeck_mass_in_electron_masses": {"300 K": [1.7, 1.7, 1.7, 1.7], "600 K": [1.7, 1.7, 1.7, 1.6], "900 K": [1.7, 1.7, 1.7, 1.6]}, "highest_power_factor_over_relaxation_time_1e10_W_per_m_K2_s": {"300 K": 6.9, "600 K": 16, "900 K": 21}, "doping_at_that_power_factor_per_cm3": {"300 K": 2e+20, "600 K": 4e+20, "900 K": 5e+20}, "seebeck_coefficient_at_that_power_factor_microvolt_per_K": {"300 K": 138, "600 K": 160, "900 K": 175}, "gap_of_these_bands_eV": 3.51}, "structure": {"cell": {"a": 6.801, "b": 10.436, "c": 6.055}, "sites": [["Zn", "4c", 0, 0.0597, 0.25], ["Se", "8d", 0.1319, 0.3453, 0.0296], ["O", "4c", 0, 0.4309, 0.25], ["O", "8d", 0.1579, 0.0668, 0.5448], ["O", "8d", 0.1951, 0.2097, 0.1569]], "relaxed_in": "r²SCAN", "starting_structure": "a calculated one from the Materials Project"}, "ground_state": {"method": "r²SCAN", "program": "dft", "energy_above_hull_meV_per_atom": 0, "magnetic_order": "none"}, "notes_on_the_results": {"notes": ["The bands have a gap of 3.51 eV, against a gap of 3.51 eV without spin–orbit coupling.", "Within 0.3 eV of their top, the valence bands have maxima at Γ (one valley).", "The sums count the calculated bands' states within 1.2 eV of the band edges, with BoltzTraP2's limit on the Fermi function's argument (fd._FD_XMAX) set to 60. For the second set, our script finds the mean squared velocity at each energy in bins of 0.005 meV, on up to eight randomly shifted k-meshes.", "BoltzTraP2 interpolated the bands from 261 k-points that symmetry leaves distinct, and misses further points near the edges by about 1 meV. The crystal's lattice planes lie up to 10.4 Å apart, so each k-point near a band edge was put on a line of 12 across the zone, at right angles to those planes. As a check, the sums were repeated with lines of half as many, and with a Fourier series that is smoother from one line to the next, each time with other random shifts. That changes the given tables of Seebeck coefficients and conductivities by 3% or less, with a coefficient's size taken as at least 86 μV/K and at most 500."]}, "run_times": {"this_property": ["r²SCAN+SOC single point with band energies, 3 runs (32 atoms, 24 k-points): from 48 s (bands at 37 k-points) to 2.1 min (bands at 78 k-points) on 16 vCPUs (Intel Xeon), summing to 4.3 min.", "r²SCAN+SOC single point with band energies, 2 runs (32 atoms, 24 k-points, bands at 76 k-points): 1.8 min each on 16 vCPUs (Intel Xeon).", "BoltzTraP2, band interpolation and Boltzmann transport, 3 runs (32 atoms, 20 bands): from 20 s (261 irreducible k-points) to 22 s (174 irreducible k-points) on 4 vCPUs (AMD EPYC), summing to 62 s.", "BoltzTraP2, band interpolation and search for valleys (32 atoms, 20 bands, 115 irreducible k-points): 2 s on 4 vCPUs (AMD EPYC).", "Together these used 2.2 vCPU-hours."]}}